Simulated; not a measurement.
{"subject": "Segregation of Ni to the coincidence interface of Mo(001) with TiN(001)", "series": ["Guests at the coincidence interface of Mo(001) with TiN(001), in which the guest changes", "Ni at the interfaces of Mo (bcc), in which the other material or the faces that meet changes"], "method": "Plane-wave PAW r²SCAN, at a cutoff of 510 eV, with no spin–orbit coupling, zero-point energy or entropy. The periodic cell has 146 sites and one guest for every 0.79 nm² of the interface, 8.9 Å from its images. Its size is fixed, and its second interface, whose atoms are held, is 15.0 Å away across the Mo. The learned potential PET-MAD proposed forms at the interface from 28 starts. r²SCAN relaxed 7 of those forms, mostly the likeliest to be lowest. The perfect crystal, in a cell of 128 sites, was searched likewise. The starts had the guest both on sites and in holes, and an atom that it replaces goes to the perfect crystal. The interface has more symmetry than the whole cell, so some of the forms that were relaxed may be near copies. Only the lowest of any that match is listed. A guest beside a vacancy wasn't tried, and a large one may lie lower there. Nor was it tried on the sites of the TiN or inside that, where it may lie lower. Relaxations ran to 0.015 eV/Å, looser than the program's default, on 5 k-points with a Gaussian smearing of 0.25 eV. Each energy is a single point on 33 k-points, at a smearing of 0.15 eV, with a search for lower electronic states, extrapolated to no smearing. In those the program solves a few k-points and interpolates to the rest, which isn't its default, and the search's trials take a coarser mesh. The other cells' meshes are about as dense. The other methods are such single points on r²SCAN's lowest structures, scaled to their own volume of Mo: PBEsol (480 eV, lengths × 0.9932) and RPBE (480 eV, lengths × 1.008). Neighbours are an element's atoms up to 1.25 times as far as its nearest. A segregation energy is a form's energy less that of the guest's lowest form in the perfect crystal, so a negative one means that the interface binds it. Whether the guest would dissolve or precipitate isn't tested.", "known_errors": "In our tests on 6 cases at interfaces, twice the area moved the lowest segregation energy by 0.04 eV on average (8% of the mean size, and at most 0.11 eV), and the change in the work of separation by 0.07 eV on average (8% of the mean size, and at most 0.18 eV). Harder searches on other potentials found a form over 0.05 eV lower, in the bulk or at the interface, in none of 20 random cases, and on the faces in 4 of 20. None of those tests had a compound wire or SiO2. ", "lab_check": "Too few measurements could be compared to pass or fail our segregation energies at interfaces. Against the only one, a loosely measured enthalpy at Al's interface with Al₂O₃, r²SCAN bound the guest too weakly, by 57% of the measured size.", "clean_interface": {"method": "r²SCAN", "surface_cells_of_wire_and_partner": [8, 9], "angle_between_their_shortest_lattice_vectors_deg": 45.0, "wire_strain_percent": 0, "partner_principal_strains_percent": [-0.7, -0.7], "wire_thickness_A": 15.0, "partner_thickness_A": 8.7, "wire_atoms_in_a_full_layer": 8, "wire_atoms_added_at_the_interface": 2, "wires_outer_layers": [{"atoms": 10, "spacing_from_the_partners_first_layer_A": 2.23}], "pairs_across_the_interface": {"Mo-N": {"shortest_A": 2.03, "within_2.7_A": {"pairs_per_nm2": 11.3, "mean_A": 2.19}}, "Mo-Ti": {"shortest_A": 2.56, "within_3.77_A": {"pairs_per_nm2": 46.6, "mean_A": 3.04}}}, "work_of_separation_J_m2": 2.38, "parted_face": "The faces keep the interface's own arrangement or number of atoms, so they aren't both perfect.", "work_of_adhesion_against_a_perfect_face_J_m2": 2.26, "work_of_parting_one_layer_within_the_wire_J_m2": 4.89, "found_by": "learned potentials' searches over translations and the number of the wire's atoms, with the lowest forms relaxed in r²SCAN. The orientation and termination were chosen, and the interface was kept sharp."}, "in_the_perfect_crystal": [{"form": "in place of Mo", "r²SCAN": {"site_without_the_guest": {"neighbours": "14 Mo at a mean 2.91 Å", "Voronoi_volume_A3": 15.6}, "guest_to_neighbours_A": {"Mo": [2.73, 2.73, 2.73, 2.73, 2.73, 2.74, 2.74, 2.74, 3.09, 3.09, 3.1, 3.1, 3.1, 3.1]}, "guest_Voronoi_volume_A3": 15.5, "largest_move_of_the_host_A": 0.06, "guest_Bader_charge_e": -0.45, "guest_Hirshfeld_moment_muB": 0.0}, "PBEsol": {"guest_Hirshfeld_moment_muB": 0.0}, "RPBE": {"guest_Hirshfeld_moment_muB": 0.0}}], "at_the_interface": [{"form": "in place of Mo, 1.8 Å from the plane", "r²SCAN": {"site_without_the_guest": {"neighbours": "1 Ti at a mean 2.56 Å, 9 Mo at a mean 2.73 Å and 4 N at a mean 3.54 Å", "Voronoi_volume_A3": 15.3}, "guest_to_neighbours_A": {"Ti": [2.37], "Mo": [2.6, 2.6, 2.61, 2.61, 2.77, 2.77, 2.77, 2.78, 2.8]}, "guest_Voronoi_volume_A3": 14.4, "largest_move_of_the_host_A": 0.08, "guest_Bader_charge_e": -0.88, "guest_Hirshfeld_moment_muB": 0.0, "segregation_energy_eV": -2.74}, "PBEsol": {"guest_Hirshfeld_moment_muB": 0.0}, "RPBE": {"guest_Hirshfeld_moment_muB": 0.0}}, {"form": "in place of Mo, 0.8 Å from the plane (the tightest site)", "r²SCAN": {"site_without_the_guest": {"neighbours": "1 N at a mean 2.04 Å and 4 Mo at a mean 2.58 Å", "Voronoi_volume_A3": 15.1}, "guest_off_that_site_A": 0.34, "guest_to_neighbours_A": {"N": [1.85], "Mo": [2.47, 2.53, 2.53, 2.65, 3.05]}, "guest_Voronoi_volume_A3": 13.6, "largest_move_of_the_host_A": 0.26, "guest_Bader_charge_e": -0.57, "guest_Hirshfeld_moment_muB": 0.0, "segregation_energy_eV": -1.27}}, {"form": "in place of Mo, 1.6 Å from the plane", "r²SCAN": {"site_without_the_guest": {"neighbours": "1 N at a mean 2.32 Å, 7 Mo at a mean 2.81 Å and 4 Ti at a mean 3.15 Å", "Voronoi_volume_A3": 16.3}, "guest_off_that_site_A": 0.76, "guest_to_neighbours_A": {"Mo": [2.51, 2.51, 2.61, 2.61, 2.61, 2.62, 2.88, 2.99, 3.06], "Ti": [2.8], "N": [3.16, 3.58, 3.59, 3.93]}, "guest_Voronoi_volume_A3": 15.3, "largest_move_of_the_host_A": 0.33, "guest_Bader_charge_e": -0.68, "guest_Hirshfeld_moment_muB": 0.0, "segregation_energy_eV": -1.04}}, {"form": "in place of Mo, 1.6 Å from the plane", "r²SCAN": {"site_without_the_guest": {"neighbours": "1 N at a mean 2.30 Å, 7 Mo at a mean 2.82 Å and 4 Ti at a mean 3.15 Å", "Voronoi_volume_A3": 16.3}, "guest_off_that_site_A": 0.77, "guest_to_neighbours_A": {"Mo": [2.51, 2.51, 2.61, 2.61, 2.61, 2.61, 2.88, 2.99, 3.08], "Ti": [2.81], "N": [3.14, 3.58, 3.59]}, "guest_Voronoi_volume_A3": 15.3, "largest_move_of_the_host_A": 0.34, "guest_Bader_charge_e": -0.67, "guest_Hirshfeld_moment_muB": 0.0, "segregation_energy_eV": -1.03}}, {"form": "in place of Mo, 1.3 Å from the plane (the roomiest site)", "r²SCAN": {"site_without_the_guest": {"neighbours": "1 N at a mean 2.35 Å, 9 Mo at a mean 3.00 Å and 4 Ti at a mean 3.19 Å", "Voronoi_volume_A3": 17.7}, "guest_off_that_site_A": 0.33, "guest_to_neighbours_A": {"N": [2.01]}, "guest_Voronoi_volume_A3": 17.2, "largest_move_of_the_host_A": 0.09, "guest_Bader_charge_e": -0.11, "guest_Hirshfeld_moment_muB": 0.0, "segregation_energy_eV": 0.15}}], "lowest_form": {"segregation_energy_eV": {"r²SCAN": -2.74, "PBEsol": -2.54, "RPBE": -2.42}, "agreement": "The methods agree on the sign. In r²SCAN, PBEsol and RPBE the interface binds the guest. They span 0.32 eV, or 12% of the largest."}, "cohesion": {"method": "The cell is parted between its two materials by 13 Å of vacuum, with a dipole correction, and relaxed. The change in the work of separation is the guest's energy on the faces less that in its lowest form at the interface (Rice and Wang's measure), so a positive one strengthens it and a negative one embrittles it. This is ideal brittle parting, with no plasticity, and it matters only as far as the guest gathers there. r²SCAN relaxed 5 of the potential's forms on the faces. Some places that would also draw an added Mo atom out of the perfect crystal aren't counted for an added guest. The two materials stay joined at the cell's second interface.", "lab_check": "This sort missed its lab check, of the sign of a guest's effect on adhesion. With the guest in the lowest form that counted on either face, r²SCAN (in some cases r²SCAN+rVV10) had the right sign in 12 of 13 cases where it lowers a measured adhesion, and in 6 of 11 where it raises one (3 of 11 before we found values on oxides' faces unsound, and stopped counting them). With the guest kept on the wire's face those were 9 of 13 and 9 of 11. Most of the measurements are loose, and a bare face can be far more reactive than a real one.", "with_the_guest_on_the_face_of_the_wire": {"form": "in place of Mo, 0.3 Å beneath the outermost plane of the face of Mo, though open to the vacuum", "r²SCAN": {"site_without_the_guest": {"neighbours": "5 Mo at a mean 2.62 Å"}, "guest_off_that_site_A": 0.34, "guest_to_neighbours_A": {"Mo": [2.49, 2.49, 2.51, 2.52, 2.54, 3.04]}, "largest_move_of_the_host_A": 0.15, "guest_Bader_charge_e": -0.64, "guest_Hirshfeld_moment_muB": 0.0, "change_in_work_function_eV": 0.36, "segregation_energy_eV": -1.5}, "PBEsol": {"guest_Hirshfeld_moment_muB": 0.0}, "RPBE": {"guest_Hirshfeld_moment_muB": 0.0}, "change_in_work_of_separation_eV_per_guest": {"r²SCAN": 1.23, "PBEsol": 1.06, "RPBE": 1.02}, "at_this_coverage": {"r²SCAN": {"J_m2": 0.25, "percent_of_the_clean_work": 10.4}}, "agreement": "The methods agree on the sign. In r²SCAN, PBEsol and RPBE it raises the work of separation of the interface. They span 0.21 eV, or 17% of the largest."}, "with_the_guest_on_the_face_of_the_other_material": {"form": "added, 1.6 Å beyond the outermost plane of the face of TiN", "r²SCAN": {"guest_to_neighbours_A": {"N": [1.82]}, "largest_move_of_the_host_A": 0.1, "guest_Bader_charge_e": -0.28, "guest_Hirshfeld_moment_muB": 0.72, "change_in_work_function_eV": 0.75, "segregation_energy_eV": 1.24}, "PBEsol": {"guest_Hirshfeld_moment_muB": 0.42}, "RPBE": {"guest_Hirshfeld_moment_muB": 0.49}, "change_in_work_of_separation_eV_per_guest": {"r²SCAN": 3.98, "PBEsol": 4.0, "RPBE": 3.64}, "at_this_coverage": {"r²SCAN": {"J_m2": 0.8, "percent_of_the_clean_work": 33.7}}, "agreement": "The methods agree on the sign. In r²SCAN, PBEsol and RPBE it raises the work of this parting, which isn't the easiest. They span 0.36 eV, or 9% of the largest."}}, "structure": {"about": "The lowest form at the interface, relaxed in r²SCAN, in Å, from the guest outwards. The interface is normal to z.", "cell": [[6.301, 6.301, 0.0], [-6.301, 6.301, 0.0], [-0.391, -0.391, 23.641]], "atoms": "Ni 0.00 0.00 0.00; Ti 0.00 0.00 2.37; Mo -1.62 -1.62 -1.23; Mo -1.62 1.62 -1.23; Mo 1.63 1.62 -1.23; Mo 1.62 -1.63 -1.23; Mo 2.72 0.00 0.51; Mo 0.00 2.72 0.51; Mo 0.01 -2.73 0.51; Mo -2.73 0.00 0.51; Mo 0.00 0.00 -2.80; N -2.10 0.00 2.66; N 0.00 -2.10 2.66; N 2.10 0.00 2.67; N 0.00 2.10 2.67; Ti -2.04 -2.04 2.86; Ti 2.04 2.04 2.87; Ti -2.05 2.05 2.87; Ti 2.05 -2.05 2.87; Mo 0.00 3.10 -2.83; Mo 0.00 -3.10 -2.83; Mo -3.10 0.00 -2.83; Mo 3.10 0.00 -2.83; Mo 2.23 -4.06 0.86; Mo -2.23 4.07 0.87; Mo -4.07 -2.24 0.86; Mo -2.24 -4.07 0.86; N 0.00 0.00 4.89; Mo 1.57 1.57 -4.41; Mo -1.58 1.58 -4.41; Mo 1.58 -1.58 -4.41; Mo -1.58 -1.58 -4.41; Ti 4.25 0.00 2.83; Ti 0.00 4.25 2.83; Ti 0.00 -4.25 2.84; Ti -4.25 0.00 2.84; Mo -1.46 4.84 -1.37; Mo -4.84 1.46 -1.38; Mo 1.46 4.84 -1.38; Mo 4.85 1.46 -1.38; Mo 3.15 3.15 -2.81; Mo -3.15 3.15 -2.81; Ti 0.00 -2.07 4.90; Ti -2.07 0.00 4.90; Ti 0.00 2.07 4.93; Ti 2.07 0.00 4.93; N -2.10 -4.20 2.88; N -4.20 -2.10 2.88; N 2.10 -4.20 2.89; N -2.10 4.20 2.90; N -2.10 -2.10 4.90; N -2.10 2.10 4.93; N 2.10 -2.10 4.94; N 2.10 2.10 4.93; Mo 0.00 0.00 -5.96; Mo -6.30 -0.01 0.43; N -4.19 0.00 4.94; N 0.00 -4.19 4.94; N 4.19 0.00 4.95; N 0.00 4.19 4.95; Mo 4.71 -1.59 -4.42; Mo 4.71 1.58 -4.44; Mo 1.58 4.71 -4.44; Mo 1.58 -4.72 -4.44; Mo 3.14 0.00 -5.98; Mo 0.00 3.14 -5.98; Mo -3.14 0.00 -5.98; Mo 0.00 -3.14 -5.99; Ti -2.10 -4.21 4.91; Ti -4.21 -2.10 4.91; Ti 2.10 -4.20 4.93; Ti -2.09 4.21 4.93; N -6.30 0.00 2.75; Mo 6.30 0.00 -2.93; Ti -0.01 -0.01 7.07; N -2.10 0.01 7.04; N 0.01 -2.10 7.04; N 0.00 2.10 7.05; N 2.10 0.00 7.05; Mo 3.15 3.15 -5.97; Mo -3.15 3.15 -5.97; Ti 2.12 2.12 7.05; Ti -2.11 -2.11 7.05; Ti 2.13 -2.10 7.06; Ti -2.10 2.13 7.07; Mo 1.57 1.57 -7.58; Mo -1.58 1.57 -7.59; Mo 1.57 -1.58 -7.59; Mo -1.57 -1.58 -7.61; Ti 0.00 -6.30 4.98; Ti -0.02 -4.18 7.06; Ti -4.18 -0.02 7.06; Ti 4.20 -0.02 7.11; Ti -0.02 4.20 7.11; N 2.10 -4.20 7.05; N -2.10 -4.21 7.07; N -4.21 -2.10 7.07; N 4.20 -2.10 7.09; Mo 6.30 0.00 -6.00; Mo -1.58 4.72 -7.54; Mo 4.72 1.58 -7.59; Mo 1.58 4.72 -7.59; Mo -4.72 1.58 -7.60; Mo -0.01 -0.01 -9.15; N -0.01 -0.01 9.22; Ti 2.04 0.05 9.12; Ti 0.05 2.04 9.12; Ti 0.02 -2.09 9.14; Ti -2.09 0.02 9.14; N 0.00 -6.30 7.06; N -2.09 -2.09 9.02; Mo 3.13 0.01 -9.13; Mo 0.01 3.13 -9.13; Mo -3.14 0.00 -9.15; Mo 0.00 -3.14 -9.15; N 2.13 2.13 9.21; N 2.12 -2.12 9.23; N -2.12 2.12 9.23; N -0.01 -4.16 9.22; N -4.16 -0.01 9.22; Mo 3.14 -3.16 -9.14; Mo 3.16 3.16 -9.14; N 4.19 -0.03 9.34; N -0.03 4.19 9.34; Ti 2.06 -4.24 9.13; Ti 4.21 -2.09 9.22; Ti -4.25 -2.09 9.22; Ti -2.09 -4.25 9.22; Mo 1.57 1.57 -10.77; Mo -1.57 1.56 -10.78; Mo 1.56 -1.57 -10.78; Ti 0.07 -6.23 9.09; Mo -1.58 -1.58 -10.82; Mo 0.01 6.31 -9.13; Mo -0.33 -0.33 11.38; Mo 4.72 -1.58 -10.59; Mo 2.99 -0.50 11.43; Mo -0.50 2.99 11.43; Mo 4.73 1.60 -10.74; Mo 1.60 4.73 -10.74; Mo 1.58 -4.73 -10.77; Mo -0.35 -3.65 11.37; Mo -3.65 -0.35 11.37; Mo 2.66 2.66 11.37; Mo 2.92 -3.38 11.38; Mo 5.73 -0.57 11.45"}, "run_times": ["relaxations with the learned potential PET-MAD, which propose the guest's sites, 3 runs (128 to 146 atoms): 128 to 311 s each on 16 vCPUs (AMD EPYC).", "r²SCAN relaxation, 3 runs (128 to 146 atoms): 151 to 914 s each on 8 vCPUs (AMD EPYC, Intel Xeon).", "r²SCAN relaxation, 9 runs (128 to 146 atoms): 503 to 1,652 s each on 16 vCPUs (AMD EPYC, Intel Xeon).", "r²SCAN single point, with a search for lower electronic states, in the DFT code, 3 runs (128 to 146 atoms): 35 to 78 s each on one H200.", "r²SCAN single point, with a search for lower electronic states, in the DFT code, 11 runs (128 to 147 atoms): 33 to 74 s each on one H100.", "PBEsol stresses of the perfect crystal, for its lattice, in the DFT code (1 atoms): 5 s on 16 vCPUs (AMD EPYC).", "PBEsol single point, with a search for lower electronic states, in the DFT code, 7 runs (128 to 147 atoms): 28 to 47 s each on one H100.", "PBEsol single point, with a search for lower electronic states, in the DFT code (128 atoms): 269 s on 16 vCPUs (AMD EPYC).", "RPBE stresses of the perfect crystal, for its lattice, in the DFT code (1 atoms): 4 s on 16 vCPUs (AMD EPYC).", "RPBE single point, with a search for lower electronic states, in the DFT code, 5 runs (128 to 147 atoms): 21 to 40 s each on one H100.", "RPBE single point, with a search for lower electronic states, in the DFT code (128 atoms): 164 s on 16 vCPUs (AMD EPYC).", "RPBE single point, with a search for lower electronic states, in the DFT code, 2 runs (146 atoms): 24 to 34 s each on one H200.", "r²SCAN relaxation (146 atoms): 21 s on one H200.", "r²SCAN relaxation, 6 runs (146 to 147 atoms): 21 to 63 s each on one H100."]}